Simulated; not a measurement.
{"material": "amorphous Zr₅₈Ta₄₂ oxide", "family": "amorphous high-κ oxides", "design": {"base": "Zr", "second": "Ta", "second_percent": 42, "third": null, "third_percent": 0, "fourth": null, "fourth_percent": 0, "nitrogen": 0}, "nominal_atomic_percent": {"O": 68.85, "Ta": 13.08, "Zr": 18.07}, "method": "One cell of this glass, which learned potentials quenched from the melt and DFT then relaxed. One cell's values scatter about the glass's. Springs kept the hot anions from pairing. So fast a quench leaves more disorder than a real glass has, and the composition may really crystallise or unmix. VASP then calculated the cells in r²SCAN+rVV10 at one k-point, without spin. A cell counts as relaxed if no force is over 0.15 eV/Å. A learned potential proposes how the ions follow a strain or a field, and directions in which it slides are pinned. That can leave one cell's modulus a fifth too high. The moduli are Voigt's averages, an upper bound. Neighbours are counted within 1.32 times the cation's usual distance to its three nearest anions, and their means are over the cations. The mean bond length averages each kind of bond's median. The formation energy is from the elements' crystals and molecules, whose runs had their own cutoff and k-meshes, with no correction. The electrons' responses are plain r²SCAN's. The spectrum is of independent electrons on a finer mesh, with the empty bands raised by HSE06's shift. Tauc's line is fitted where α is 30,000 to 200,000 per cm, and no gap is given where it ends well below the cells' lowest transitions. The index is at 633 nm, from ε∞ in a finite field, with that spectrum's dispersion.", "check_against_measurements": {"summary": "Against measurements on dense films and bulk glasses of oxides and oxynitrides, this method's mean error, and its root-mean-square error in a change, were: density 1% low and 5% (45 cases); Young's modulus 18% low and 21% (29 cases); index 1% high and 3% (34 cases); dielectric constant κ 3% low and 37% (76 cases); Tauc gap 13% low and 23% (31 cases, and 1 with no value). Over amorphous materials of all sorts, they were 1% high and 2% for 50 bond lengths, and 1% high and 13% for 53 coordination numbers. No formation energy or thermal conductivity was compared.", "properties": {"density": {"bar": "met", "least_change_taken_as_resolved": "12%"}, "Young's modulus": {"bar": "missed, with an error in a change of 21% (23% among films), against a bar of 11% and 64% for predicting no change", "least_change_taken_as_resolved": "26%"}, "refractive index": {"bar": "missed, with an error in a change of 4.1% among films, against a bar of 3.5% and 19% for predicting no change", "least_change_taken_as_resolved": "7%"}, "dielectric constant κ": {"bar": "missed, with an error in a change of 37% (45% among films), against a bar of 15% and 90% for predicting no change", "least_change_taken_as_resolved": "57%"}, "Tauc gap": {"bar": "missed, with an error in a change of 23%, against a bar of 9% and 39% for predicting no change", "least_change_taken_as_resolved": "26%"}, "mean bond length": {"bar": "missed, with an error in a change of 2.7% among films, against a bar of 2% and 22% for predicting no change", "least_change_taken_as_resolved": "4%"}, "mean coordination number": {"bar": "missed, with an error in a change of 13% (15% among films), against a bar of 10% and 69% for predicting no change", "least_change_taken_as_resolved": "17%"}}}, "known_limit": "In the comparison with measurements, five of nine films with much La or Zr had a calculated κ of 1.6 to 1.8 times the measured one, though two of LaLuO₃ had a third too little. So a rise in κ that comes from adding either may not be real.", "atoms_in_the_cell": {"O": 66, "Ta": 12, "Zr": 18}, "density_g_per_cm3": 6.571, "youngs_modulus_gpa": 115.436, "mean_coordination": 6.3, "mean_bond_length_angstrom": 2.08, "formation_energy_ev_per_atom": -3.385, "static_dielectric_constant": 19.585, "refractive_index": 2.158, "tauc_gap_ev": 4.937, "bulk_modulus_gpa": 76.364, "shear_modulus_gpa": 46.246, "electronic_dielectric_constant": 4.484, "hse06_gap_between_levels_at_gamma_ev": 4.787, "failures": [], "structure_from_the_learned_potential": {"cubic_cell_side_angstrom": 10.778, "positions_angstrom": {"O": [[4.459, 1.392, 2.585], [3.753, 1.097, 0.03], [6.626, 3.272, 4.966], [9.976, 8.341, 0.174], [2.332, 9.216, 6.202], [10.151, 2.991, 4.812], [9.772, 1.25, 7.142], [1.287, 6.926, 1.39], [2.427, 9.356, 1.121], [7.702, 2.728, 7.951], [6.931, 5.957, 4.27], [0.775, 6.722, 6.391], [4.639, 10.006, 5.697], [2.616, 7.766, 3.652], [4.655, 6.155, 1.964], [1.806, 4.153, 1.542], [1.802, 3.86, 6.345], [1.705, 1.574, 1.479], [1.161, 0.62, 3.998], [1.642, 4.948, 4.156], [8.073, 7.927, 2.459], [0.196, 9.396, 7.69], [7.146, 5.271, 1.97], [9.947, 2.552, 10.633], [3.388, 7.134, 7.121], [6.884, 2.731, 0.16], [1.375, 1.049, 6.527], [9.33, 10.727, 9.25], [9.831, 5.716, 3.7], [7.951, 9.658, 7.403], [6.767, 0.89, 6.386], [4.429, 3.516, 0.476], [7.581, 8.431, 9.815], [5.95, 7.627, 6.547], [9.827, 0.515, 2.006], [4.165, 2.151, 5.351], [8.702, 6.874, 7.625], [7.537, 10.663, 1.237], [8.128, 8.264, 5.136], [8.711, 5.001, 5.769], [6.74, 0.525, 9.47], [1.548, 2.296, 8.947], [0.564, 4.696, 9.892], [7.344, 2.361, 2.831], [6.671, 5.202, 7.211], [0.954, 10.238, 10.309], [4.634, 1.578, 7.878], [5.9, 8.409, 1.302], [2.619, 10.714, 8.456], [9.474, 3.397, 2.196], [5.497, 8.139, 3.999], [3.68, 3.745, 3.207], [7.947, 5.043, 9.901], [5.453, 3.841, 8.914], [3.929, 5.863, 4.658], [9.856, 5.592, 0.936], [9.325, 0.079, 4.716], [4.386, 4.375, 6.606], [4.839, 9.575, 9.903], [2.959, 5.046, 8.718], [0.348, 7.311, 9.032], [6.817, 10.531, 3.915], [5.406, 6.315, 9.887], [10.523, 8.959, 2.844], [10.467, 4.364, 7.516], [2.517, 8.296, 9.41]], "Ta": [[8.049, 0.729, 7.977], [3.275, 4.116, 5.083], [7.545, 6.673, 5.984], [3.288, 2.605, 1.678], [6.55, 9.548, 10.771], [1.453, 4.038, 8.389], [10.644, 1.25, 5.269], [1.045, 8.124, 10.721], [3.092, 10.17, 10.236], [6.193, 7.032, 2.665], [1.612, 7.965, 7.488], [0.015, 4.011, 0.808]], "Zr": [[3.348, 0.511, 6.605], [6.661, 9.603, 5.755], [0.943, 10.635, 2.19], [8.483, 1.901, 1.104], [9.344, 8.489, 8.786], [9.896, 7.064, 2.236], [5.876, 3.009, 6.866], [5.887, 1.56, 3.964], [2.757, 6.013, 2.731], [6.23, 4.826, 0.132], [3.804, 7.973, 5.219], [8.638, 9.91, 3.005], [8.518, 4.686, 8.12], [4.761, 5.869, 8.113], [0.494, 0.534, 8.522], [0.053, 4.968, 5.48], [5.281, 2.073, 9.816], [8.105, 4.215, 3.683]]}}, "structure_relaxed_by_dft": {"cubic_cell_side_angstrom": 10.716, "positions_angstrom": {"O": [[4.356, 1.32, 2.614], [3.733, 1.068, 0.068], [6.587, 3.25, 4.938], [9.909, 8.224, 0.175], [2.291, 9.227, 6.118], [10.073, 2.968, 4.769], [9.703, 1.285, 7.135], [1.28, 6.858, 1.363], [2.447, 9.283, 1.121], [7.622, 2.721, 7.963], [6.877, 5.902, 4.253], [0.769, 6.714, 6.3], [4.612, 9.987, 5.63], [2.583, 7.756, 3.549], [4.67, 6.074, 1.881], [1.859, 4.157, 1.518], [1.797, 3.843, 6.306], [1.585, 1.624, 1.446], [1.204, 0.641, 4.002], [1.645, 4.927, 4.103], [8.023, 7.852, 2.422], [0.187, 9.386, 7.649], [7.137, 5.246, 1.962], [9.893, 2.455, 10.515], [3.374, 7.158, 7.018], [6.842, 2.757, 0.159], [1.351, 1.091, 6.542], [9.261, 10.668, 9.241], [9.762, 5.656, 3.678], [7.916, 9.598, 7.377], [6.725, 0.891, 6.36], [4.381, 3.489, 0.473], [7.536, 8.319, 9.78], [5.951, 7.587, 6.564], [9.778, 0.482, 2.033], [4.132, 2.167, 5.336], [8.678, 6.827, 7.575], [7.504, 10.559, 1.24], [8.101, 8.217, 5.078], [8.656, 4.946, 5.752], [6.703, 0.523, 9.459], [1.598, 2.309, 8.936], [0.551, 4.66, 9.86], [7.259, 2.318, 2.79], [6.643, 5.173, 7.183], [0.946, 10.136, 10.282], [4.6, 1.591, 7.85], [5.81, 8.383, 1.317], [2.581, 10.653, 8.422], [9.433, 3.281, 2.167], [5.503, 8.103, 4.001], [3.694, 3.705, 3.182], [7.879, 5.072, 9.875], [5.387, 3.877, 8.886], [3.916, 5.868, 4.576], [9.809, 5.449, 0.958], [9.297, 0.032, 4.742], [4.362, 4.403, 6.565], [4.832, 9.497, 9.751], [2.922, 5.127, 8.651], [0.349, 7.268, 8.941], [6.798, 10.462, 3.902], [5.352, 6.358, 9.834], [10.491, 8.869, 2.822], [10.416, 4.359, 7.478], [2.524, 8.221, 9.329]], "Ta": [[7.989, 0.743, 7.954], [3.265, 4.118, 5.039], [7.524, 6.624, 5.942], [3.241, 2.556, 1.662], [6.505, 9.466, 10.699], [1.458, 4.049, 8.347], [10.586, 1.246, 5.263], [1.048, 8.066, 10.641], [3.104, 10.074, 10.171], [6.18, 6.982, 2.652], [1.599, 7.956, 7.415], [0.053, 3.871, 0.813]], "Zr": [[3.314, 0.529, 6.566], [6.625, 9.535, 5.741], [0.953, 10.544, 2.215], [8.405, 1.825, 1.059], [9.28, 8.442, 8.731], [9.85, 6.969, 2.18], [5.831, 3.026, 6.831], [5.833, 1.529, 3.956], [2.767, 5.957, 2.659], [6.142, 4.846, 0.146], [3.745, 7.982, 5.108], [8.595, 9.818, 3.023], [8.476, 4.671, 8.115], [4.747, 5.918, 8.043], [0.477, 0.58, 8.532], [0.052, 4.948, 5.44], [5.242, 2.093, 9.771], [8.055, 4.155, 3.654]]}}, "run_times": ["melt and quench on the learned potential PET-MAD-S 1.6 (with VASP's single points, to correct its pressure), 6 runs (96 to 103 atoms): 2,937 to 6,684 s each on 4 vCPUs (AMD EPYC, Intel Xeon).", "r²SCAN+rVV10 relaxation in VASP, 6 runs (96 to 103 atoms): 292 to 2,525 s each on 16 vCPUs (AMD EPYC, Intel Xeon).", "r²SCAN response to a field in VASP, 4 runs (96 to 103 atoms): 1,552 to 2,463 s each on 16 vCPUs (AMD EPYC).", "r²SCAN+rVV10 force constants in VASP, 4 runs (96 to 103 atoms): 435 to 682 s each on 16 vCPUs (AMD EPYC, Intel Xeon).", "r²SCAN+rVV10 elastic constants in VASP, 6 runs (96 to 103 atoms): 807 to 1,195 s each on 16 vCPUs (AMD EPYC, Intel Xeon).", "HSE06 levels in VASP, 4 runs (96 to 103 atoms): 176 to 228 s each on 16 vCPUs (AMD EPYC, Intel Xeon).", "r²SCAN optical spectrum in VASP, 4 runs (96 to 103 atoms): 609 to 1,010 s each on 16 vCPUs (AMD EPYC, Intel Xeon)."]}